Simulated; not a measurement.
{"formula": "Ti2SnTaO8", "space_group": "Cmmm", "property": "effective masses", "method": {"name": "r²SCAN+U without spin–orbit coupling or phonons, as the bare bands' conductivity masses, averaged over each edge's carriers at 300 K", "program": "The DFT code and BoltzTraP2 26.3.1"}, "notes": ["A carrier's mass is the harmonic mean over directions.", "The distance to the next band is the least at one k-point, among the states within 0.1 eV of the edge.", "The masses are averaged over magnetic domains.", "The moments are held in their order, which a real crystal may have lost at 300 K. Another order, even of nearly the same energy, can halve or double a heavy mass.", "Values are capped at 50 mₑ. A heavier mass is only rough, and the interpolation's noise can make it far too light.", "The magnetic cell is 4 times as large as the crystal's primitive cell. That folds the bands, so the next band can be the same one, brought from another wavevector.", "These masses can depend strongly on the U, and with the same U two codes differed by a quarter in one of our tests. Real carriers in such a crystal may hop as small polarons, which are left out.", "The remaining notes are on the crystal's structure and ground state.", "r²SCAN+U can choose the wrong magnetic order, or give one to a crystal that really has none.", "A U can give moments to a compound with one d electron that really has none, as it does the metal SrVO₃, and VO₂, whose ions really pair."], "caution": "Some of these results are doubtful; see the notes after them.", "structure": {"cell": {"a": 6.606, "b": 6.658, "c": 6.165}, "sites": [["Ti", "4k", 0, 0, 0.2489], ["Sn", "2b", 0.5, 0, 0], ["Ta", "2c", 0.5, 0, 0.5], ["O", "4g", 0.1933, 0, 0], ["O", "4h", 0.2, 0, 0.5], ["O", "8n", 0, 0.3004, 0.2602]], "relaxed_in": "r²SCAN+U (U = 1.4 eV on Ti)", "starting_structure": "a calculated one from the Alexandria database"}, "values": {"electron_mass_mₑ": 26, "electron_masses_by_direction_mₑ": {"along c": 14, "along a": 30, "along b": "over 50"}, "electron_density_of_states_mass_mₑ": 20, "effective_density_of_conduction_states_at_300_K_per_cm3": 2.2e+21, "distance_to_the_next_conduction_band_of_its_spin_eV": 0.0, "hole_mass_mₑ": 6.4, "hole_masses_by_direction_mₑ": {"along a": 3.1, "along c": 7.3, "along b": "over 50"}, "hole_density_of_states_mass_mₑ": 11, "effective_density_of_valence_states_at_300_K_per_cm3": 9.3e+20, "distance_to_the_next_valence_band_of_its_spin_eV": 0.12}, "ground_state": {"method": "r²SCAN+U", "program": "dft", "energy_above_hull_meV_per_atom": 66, "magnetic_order": "antiferromagnetic"}, "notes_on_the_results": {"notes": ["Electrons: 14.0 mₑ along c, 30.2 along a and 87 along b, with a harmonic mean of 25.8. Their density-of-states mass, with all bands and valleys, is 20.0 mₑ. At the edge's own wavevector, the next band of its spin lies 0.02 eV higher. Among the states within 0.1 eV of the edge, that vertical distance falls to zero.", "Holes: 3.07 mₑ along a, 7.35 along c and 160 along b, with a harmonic mean of 6.41. Their density-of-states mass, with all bands and valleys, is 11.1 mₑ. At the edge's own wavevector, the next band of its spin lies 0.27 eV lower. Among the states within 0.1 eV of the edge, that vertical distance falls to about 0.12 eV.", "The gap of these bands, 0.62 eV, is well under HSE06's, 1.18, but HSE06 can overstate the gaps of such compounds, so either may be the nearer.", "The remaining notes are on the crystal's structure and ground state.", "In its magnetic order, a distortion shifts atoms by up to 0.07 Å, which is averaged out in the structure that is given."], "on_the_method": {"known_error": "We have no test on magnets or on bands as narrow as its electrons' and holes', whose masses depend strongly on the functional and the U, and whose real carriers often hop as small polarons."}}, "run_times": {"this_property": ["r²SCAN+U single point with band energies, 6 runs (48 atoms, 80 k-points, spin-polarised): from 35 s (bands at 2 k-points) to 4.5 min (bands at 286 k-points) on 16 vCPUs (AMD EPYC), summing to 18 min.", "BoltzTraP2, band interpolation and Boltzmann transport (48 atoms, 18 bands, 583 irreducible k-points): 10 s on 4 vCPUs (AMD EPYC).", "Together these used 4.8 vCPU-hours."]}}